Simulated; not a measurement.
{"formula": "Rh3GeBi2", "space_group": "Cmc2_1", "property": "Bader charges", "method": {"name": "r²SCAN, with Bader's analysis of the density", "program": "our DFT code", "known_error": "In our tests on over 100 crystals, our DFT code's and VASP's mean charges of an element differed by 0.01 e in the median, and by about 0.3 e at most, in perchlorates, where our DFT code's match a calculation with all the electrons."}, "notes": ["A Bader charge is not an oxidation state: in a salt it's usually smaller, and in an alloy it also counts how the atoms share the space.", "Our own script averages the atoms' charges, and gives any maximum of the density on a bond between two like atoms of a non-metal or metalloid to those atoms.", "Electrons between the atoms, as in an electride, count as an atom's unless the density has a maximum there.", "The values leave out spin–orbit coupling."], "values": {"mean_charges_e": {"Rh": -0.43, "Ge": 0.37, "Bi": 0.46}, "mean_basin_volumes_Å3": {"Rh": 18.0, "Ge": 14.5, "Bi": 22.7}}, "structure": {"cell": {"a": 11.694, "b": 6.775, "c": 5.755}, "sites": [["Rh", "4a", 0, 0.0428, 0], ["Rh", "8b", 0.126, 0.4603, 0.0275], ["Ge", "4a", 0, 0.301, 0.3113], ["Bi", "8b", 0.1729, 0.1708, 0.7126]], "relaxed_in": "r²SCAN", "starting_structure": "a calculated one from the Alexandria database"}, "ground_state": {"method": "r²SCAN", "program": "our DFT code", "energy_above_hull_meV_per_atom": 35, "magnetic_order": "none"}, "run_times": {"this_property": ["Our DFT code, r²SCAN single point with Bader charges (12 atoms, 360 k-points): 92 s on 4 vCPUs (AMD EPYC)."]}}